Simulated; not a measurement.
{"formula": "CaCr(PO4)2", "space_group": "C2/m", "property": "magnetocrystalline anisotropy and orbital moments", "method": {"name": "r²SCAN with spin–orbit coupling, in the projected form, by second variation", "program": "dft", "known_error": "Our tests hardly cover such a crystal, and so don't give its error. r²SCAN has no unique form for spins that can tilt. On 60 random magnets with small cells, in the DFT code but with older PAW data and coarser k-meshes, the spin–orbit part in its multicollinear form, which we trust less, differed from the projected form's by a median of 21%, and had the other sign for 6. In the projected form, second variation came within 10% of self-consistent runs for 56 of the 58 of those that had both."}, "notes": ["These values belong to the calculated collinear order, which may well not be the real one, and another order would have others.", "The anisotropy is for 0 K, and includes the dipolar energy. We haven't tested the orbital moments against measurements.", "An element's sites are numbered as they come in the structure.", "The remaining notes are on the crystal's structure and ground state.", "r²SCAN+U can choose the wrong magnetic order, or give one to a crystal that really has none."], "caution": "Some of these results are doubtful; see the notes after them.", "values": {"anisotropy_constant_MJ_per_m3": 0.18, "anisotropy_energy_meV_per_magnetic_atom": 0.16, "easy_axis": "[1 0 0.84]", "hard_axis": "b", "direction_is_clear_of_the_known_error": null, "spin_magnetisation_T": 0.17, "orbital_moments_μB": {"spins along [1 0 0.84]": {"Cr": -0.047, "O1": 0.004}, "spins along [2 0 −3]": {"Cr": -0.028, "O1": 0.001}}}, "structure": {"cell": {"a": 7.754, "b": 5.186, "c": 6.99, "beta": 93.07}, "sites": [["Ca", "2a", 0, 0, 0], ["Cr", "2c", 0, 0, 0.5], ["P", "4i", 0.3665, 0, 0.7227], ["O", "4i", 0.2345, 0, 0.5476], ["O", "4i", 0.292, 0, 0.9164], ["O", "8j", 0.0221, 0.2539, 0.2971]], "relaxed_in": "r²SCAN+U (U = 1 eV on Cr)", "starting_structure": "a calculated one from the Alexandria database"}, "ground_state": {"method": "r²SCAN+U", "program": "dft", "energy_above_hull_meV_per_atom": 13, "magnetic_order": "ferromagnetic", "kind_of_order_is_decided_in_this_method": false}, "notes_on_the_results": {"notes": ["These values may be far off, even in sign, since it is an insulator whose Cr has 2 of one spin's d orbitals, and none of the other's, over 80% full.", "Spin–orbit coupling is added to the collinear state by second variation. In r²SCAN the spin moments within atomic spheres are Cr 1.73, O1 −0.06 μB. This calculation leaves out the U, so its moments and gap differ from the ground state's. Without spin–orbit coupling, and on a rough k-mesh, the gap is about 0.2 eV.", "The easiest direction comes out as [1 0 0.84]. Spins along [2 0 −3] cost 0.160 meV per magnetic atom more, and along b, the hardest, 0.360. The barrier between the first two is K = 0.183 MJ/m³, to within about 0.001 from the k-points and their smearing. In our tests on insulators semilocal functionals have missed by as much as this K, so which direction is easiest is in some doubt.", "In meV per magnetic atom, the energy along [2 0 −3] less that along [1 0 0.84] is made of +0.162 from spin–orbit coupling in second variation and −0.002 from the dipolar fields between the atoms (without a sample's shape). Half the change in each element's spin–orbit energy is Ca +0.000, Cr +0.142, P +0.000, O +0.020. That splits what two elements cause together equally between them, and would add up to the first part if second order were exact.", "Orbital moments are means over a site's atoms, projected on orthogonalised (Löwdin) atomic orbitals, in second variation, and positive where parallel to the atom's spin.", "The anisotropy field 2|K|/M would be 2.77 T and the hardness 2.89, but no field, magnetic hardness or energy product is given as a value where μ₀M is under 0.2 T.", "The dipolar part is summed over the spin density of the run without spin–orbit coupling. It leaves out each atom's field on itself, taking an atom to be all the points that lie nearest to it. With touching spheres as the atoms, it would be −0.005 meV per magnetic atom, in place of −0.002.", "In its projected form, r²SCAN sees the spin density only along the direction that is being tested, so a tilt of the spins away from that direction has no exchange field.", "The finest k-mesh has 864 points, with a smearing of 0.05 eV. The directions are compared by their free energies at that smearing. The PAW data and the cutoff, of 594 eV, are the defaults of the DFT code.", "The remaining notes are on the crystal's structure and ground state.", "The magnetic order is undecided, since the lowest states are too close to rank with confidence.", "The gap depends on the order: in r²SCAN+U and on the same k-points, another state, with opposed spins and no net moment, has a gap that is 0.29 eV wider.", "In our tests on oxides of tetravalent or pentavalent Cr, so narrow a gap in r²SCAN with a U was typically a quarter of HSE06's. So it may be several times too narrow, though the only one that we could set against measurement was too wide."]}, "run_times": {"this_property": ["r²SCAN single point (12 atoms, 108 k-points, spin-polarised): 25 s on 4 vCPUs (Intel Xeon).", "NumPy and SciPy, dipolar sum over the spin density: 9 s on 4 vCPUs (Intel Xeon).", "r²SCAN single point with force-theorem magnetic anisotropy, continued from the converged state (12 atoms, 108 k-points, 864-point k-mesh for the non-self-consistent bands, spin-polarised): 3.4 min on 4 vCPUs (Intel Xeon).", "Together these used 16 vCPU-minutes."]}}